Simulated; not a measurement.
{"formula": "Na2Ga2GeS6", "space_group": "Fdd2", "property": "an insulator's gap by GW with its levels iterated, and r²SCAN's screening held", "method": {"name": "evGW₀, starting from the crystal as relaxed in r²SCAN", "program": "VASP 6.6.1; our DFT code", "as_run": ["evGW₀, by VASP on top of our DFT code's G₀W₀, on the structure that r²SCAN relaxed in our DFT code, without spin–orbit coupling or phonons. The levels in G are iterated, while the orbitals and the screening stay r²SCAN's."], "by_quantity": ["band gap, least direct gap: evGW₀"], "in_general": "The quasiparticle levels are put back into the Green's function until they reproduce themselves, while the orbitals and the screening stay r²SCAN's. That suits s and p semiconductors, and fails where r²SCAN's bands are poor. Spin–orbit coupling and phonons are left out. On nine simple solids it missed measured gaps, with phonons' effect removed, by 0.1 eV on average and 0.4 at worst. Our DFT code calculates the first step and VASP the further cycles. Our own scripts extrapolate the first step in plane waves and k-points, add the cycles' change, and interpolate onto denser bands."}, "notes": ["evGW₀, by VASP on top of our DFT code's G₀W₀, on the structure that r²SCAN relaxed in our DFT code, without spin–orbit coupling or phonons. The levels in G are iterated, while the orbitals and the screening stay r²SCAN's."], "values": {"band_gap_by_evGW₀_in_eV": 4.78, "least_direct_gap_by_evGW₀_in_eV": 4.78}, "structure": {"cell": {"a": 12.588, "b": 22.667, "c": 7.322}, "sites": [["Na", "16b", 0.0834, 0.2049, 0], ["Ga", "16b", 0.1092, 0.1171, 0.538], ["Ge", "8a", 0, 0, 0.2536], ["S", "16b", 0.0502, 0.4251, 0.5806], ["S", "16b", 0.0643, 0.3612, 0.0689], ["S", "16b", 0.1109, 0.2735, 0.6763]], "relaxed_in": "r²SCAN", "starting_structure": "a measured one from the Crystallography Open Database"}, "notes_on_the_results": {"notes": ["Band gap by evGW₀: 4.78 eV, direct, at Γ.", "Between the two edge states r²SCAN gives a gap of 3.25 eV, one step of GW from it gives 4.54 and evGW₀ gives 4.78.", "One step keeps only the share Z of the correction, 0.77 at the top and 0.81 at the bottom, and iterating the levels restores part of the rest.", "Convergence: the first step is our DFT code's, extrapolated in its k-mesh and basis, with a remainder that is fitted to higher cutoffs in small cells. What the cycles add to it is VASP's, on 3 k-points with the screening cut off at 100 eV. The numerical error is about ±0.08 eV, its largest part from the first step's extrapolations."], "on_the_method": {"caveats": ["The numerical error is about ±0.08 eV, its largest part from the first step's extrapolations."], "uncertainty_of_the_calculation": {"band gap": "0.08 eV"}}}, "run_times": {"this_calculation": ["Our DFT code, G₀W₀@r²SCAN quasiparticle energies with their ground state, 4 runs (22 atoms): from 51 s (2×2×2 k-mesh, 1,280 bands, 100 eV screening cutoff) to 4.6 min (15 k-points, 1,280 bands, 100 eV screening cutoff) on 16 vCPUs, summing to 12 min.", "Our DFT code, G₀W₀@r²SCAN quasiparticle energies with their ground state (22 atoms, 3 k-points, 1,280 bands, 100 eV screening cutoff): 1.9 min on 4 vCPUs (Intel Xeon).", "Our DFT code, G₀W₀@r²SCAN quasiparticle energies with their ground state (22 atoms, 3 k-points, 5,083 bands, 260 eV screening cutoff): 6.1 min on 60 vCPUs (AMD EPYC).", "Our DFT code, r²SCAN single point with band energies (22 atoms, 21 k-points, bands at 6 k-points): 17 s on 4 vCPUs (AMD EPYC)."]}}